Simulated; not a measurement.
{"formula": "C15H13Cl4N3Zn", "space_group": "Imm2", "property": "orbital make-up of the electronic states", "method": {"name": "r²SCAN+rVV10, with Löwdin's projections of the states", "program": "our DFT code", "known_error": "In our tests on 61 crystals, our DFT code and VASP agreed within 0.05 eV on a centre and 1 point on a share nine times in ten, but another choice of orbitals often changes a share by 10 to 60% of itself, and typically moves a centre by 0.1 eV, or by 0.3 for an early metal's d and 0.7 for a metal's p."}, "notes": ["Our DFT code projects the states on free atoms' orbitals, made orthogonal by Löwdin's method, and our own script averages over energy, so counts and shares are approximate.", "A shell's centre is the mean energy of the middle 80% of its filled states, over all its element's atoms, and its marks are the means around their 10% and 90% points. Its count includes its share of the bonds, so a formally empty shell has one too.", "In our tests against measurement (in arXiv:1505.05245 and arXiv:2007.11150), r²SCAN put the d states of Zn and Cd 1.6 to 3.2 eV too high.", "Energies are from the valence-band top, and states are counted down to −12 eV, or −17 for Zn 3d. A shell may have gaps between its marks, so its centre is a mean and needn't be a level. Weight in a distant band can pull a mark far out, and the centre too.", "The shares of the highest filled and the lowest empty state are means over any states that are degenerate with them. Those within 0.3 eV can differ, since a flatter band nearby can outweigh that state.", "The rest of the states lies in shells that aren't named, such as most elements' outer s, or in no orbital, as between the atoms. Most metals' empty p shells aren't projected on, so their neighbours' counts and shares take in part of that weight.", "The remaining notes are on the crystal's structure and ground state.", "In a crystal of molecules, the gap in r²SCAN+rVV10 was typically 35 to 45% narrower than by G₀W₀ in our tests."], "caution": "Some of these results are doubtful; see the notes after them.", "structure": {"cell": {"a": 6.847, "b": 13.557, "c": 9.363}, "sites": [["N", "2a", 0, 0, 0], ["N", "4d", 0, 0.1577, 0.1603], ["H", "2a", 0, 0, 0.5889], ["H", "4d", 0, 0.0859, 0.1948], ["H", "4d", 0, 0.1584, 0.7226], ["H", "4d", 0, 0.2053, 0.3688], ["H", "4d", 0, 0.2872, 0.8573], ["H", "4d", 0, 0.3833, 0.2962], ["H", "4d", 0, 0.4214, 0.0314], ["Zn", "2b", 0, 0.5, 0.7017], ["C", "2a", 0, 0, 0.7047], ["C", "4d", 0, 0.0849, 0.9283], ["C", "4d", 0, 0.0886, 0.7793], ["C", "4d", 0, 0.1738, 0.0185], ["C", "4d", 0, 0.2289, 0.2585], ["C", "4d", 0, 0.2704, 0.9706], ["C", "4d", 0, 0.3262, 0.2156], ["C", "4d", 0, 0.3464, 0.07], ["Cl", "4c", 0.2388, 0, 0.3514], ["Cl", "4d", 0, 0.356, 0.5801]], "relaxed_in": "r²SCAN+rVV10", "starting_structure": "a measured one from the Crystallography Open Database"}, "values": {"filled_shells": {"N 2p": {"electrons_per_atom": 3.4, "centre_eV": -5.71, "lower_mark_eV": -10.6, "upper_mark_eV": -1.4}, "H 1s": {"electrons_per_atom": 0.6, "centre_eV": -6.11, "lower_mark_eV": -10.1, "upper_mark_eV": -3.8}, "Zn 3d": {"electrons_per_atom": 10.0, "centre_eV": -4.76, "lower_mark_eV": -4.9, "upper_mark_eV": -3.4}, "C 2p": {"electrons_per_atom": 2.7, "centre_eV": -5.08, "lower_mark_eV": -9.3, "upper_mark_eV": -1.7}, "Cl 3p": {"electrons_per_atom": 5.7, "centre_eV": -1.11, "lower_mark_eV": -3.1, "upper_mark_eV": -0.5}}, "shares_within_0.3_eV_of_the_valence_band_top_percent": {"Cl 3p": 92, "Zn 3d": 5, "C 2p": 1, "the rest": 1}, "shares_within_0.3_eV_of_the_conduction_band_bottom_percent": {"C 2p": 65, "N 2p": 30, "Cl 3p": 1, "the rest": 4}, "shares_of_the_highest_filled_state_percent": {"Cl 3p": 93, "Zn 3d": 5, "N 2p": 1, "C 2p": 1, "the rest": 1}, "shares_of_the_lowest_empty_state_percent": {"C 2p": 66, "N 2p": 29, "the rest": 5}}, "ground_state": {"method": "r²SCAN+rVV10", "program": "our DFT code", "energy_above_hull_meV_per_atom": 201, "magnetic_order": "none"}, "notes_on_the_results": {"notes": ["What a shell has below the lowest energy that is counted, as in the 2s bands of N, O and F, is left out, so its count can be short. That limit may run through a band here, so the marks and centres of N 2p and H 1s may depend on it."]}, "run_times": {"this_property": ["Our DFT code, r²SCAN+rVV10 single point with density of states (36 atoms, 5×5×5 k-mesh, 10×10×10 k-mesh for the density of states): 1.9 min on 16 vCPUs (AMD EPYC)."]}}